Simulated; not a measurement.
{"formula": "CaCu2SiSe4", "space_group": "I-42m", "property": "effective masses", "method": {"name": "r²SCAN without spin–orbit coupling or phonons, as the bare bands' conductivity masses, averaged over each edge's carriers at 300 K", "program": "The DFT code and BoltzTraP2 26.3.1", "known_error": "In our tests against HSE06 with spin–orbit coupling, r²SCAN's mean masses were 8% off for the electrons of 12 semiconductors and 13% off for the holes of nine, which were mostly too light."}, "notes": ["A carrier's mass is the harmonic mean over directions.", "The distance to the next band is the least at one k-point, among the states within 0.1 eV of the edge.", "Coordinates of k are in the reciprocal axes of the conventional cell.", "The remaining notes are on the crystal's structure and ground state.", "r²SCAN puts Cu's and Ag's filled d levels too high, so such a compound's gap is typically 0.6 to 1.1 eV too narrow, and can close."], "structure": {"cell": {"a": 6.155, "c": 9.747}, "sites": [["Ca", "2a", 0, 0, 0], ["Cu", "4d", 0, 0.5, 0.25], ["Si", "2b", 0, 0, 0.5], ["Se", "8i", 0.2103, 0.2103, 0.3605]], "relaxed_in": "r²SCAN", "starting_structure": "a calculated one from the Alexandria database"}, "values": {"electron_mass_mₑ": 0.2, "electron_masses_by_direction_mₑ": {"in the ab plane": 0.21, "along c": 0.18}, "electron_density_of_states_mass_mₑ": 0.19, "effective_density_of_conduction_states_at_300_K_per_cm3": 2.1e+18, "conduction_bottom_at": "Γ", "distance_to_the_next_conduction_band_eV": 0.4, "hole_mass_mₑ": 0.84, "hole_masses_by_direction_mₑ": {"in the ab plane": 1.0, "along c": 0.64}, "hole_density_of_states_mass_mₑ": 1.3, "effective_density_of_valence_states_at_300_K_per_cm3": 3.7e+19, "valence_top_at": "zone-boundary point k = (0.5, 0.5, 0)", "distance_to_the_next_valence_band_eV": 0.39}, "ground_state": {"method": "r²SCAN", "program": "dft", "energy_above_hull_meV_per_atom": 64, "magnetic_order": "none"}, "run_times": {"this_property": ["r²SCAN single point with band energies, 2 runs (8 atoms, 75 k-points): 18 s (bands at 40 k-points) and 19 s (bands at 51 k-points) on 4 vCPUs (AMD EPYC).", "r²SCAN single point with band energies, 4 runs (8 atoms, 75 k-points): from 18 s (bands at 228 k-points) to 22 s (bands at 237 k-points) on 16 vCPUs (AMD EPYC), summing to 77 s.", "BoltzTraP2, band interpolation and Boltzmann transport (8 atoms, 5 bands, 520 irreducible k-points): 21 s on 4 vCPUs (AMD EPYC).", "Together these used 24 vCPU-minutes."]}}